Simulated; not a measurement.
{"formula": "CePrGeBr2", "space_group": "P3m1", "property": "effective masses", "method": {"name": "r²SCAN+rVV10 without spin–orbit coupling or phonons, as the bare bands' conductivity masses, averaged over each edge's carriers at 300 K", "program": "Our DFT code and BoltzTraP2 26.3.1", "known_error": "Our tests don't cover masses that fail their checks, or that are from a gap under 0.1 eV."}, "notes": ["Carrier masses, by BoltzTraP2 on our DFT code's bands in r²SCAN+rVV10 without spin–orbit coupling, whose gap is 0.10 eV. They are averaged over the carriers in all of a band edge's valleys at 300 K, with one relaxation time, and over magnetic domains. The figures in these notes are only a guide, and aren't given as values.", "Values are capped at 50 mₑ. A heavier mass is only rough, and the interpolation's noise can make it far too light.", "The remaining notes are on the crystal's structure and ground state.", "Pr is calculated as trivalent, with its 4f electrons held in the core, so their moment and levels are left out. Its PAW file is pslibrary's, regenerated with an added f projector that was set by agreement with VASP.", "r²SCAN leaves the 4f electron of trivalent Ce at the Fermi level, which can make an insulator a metal. A partly filled 4f shell has several states in r²SCAN, and a calculation can end in one that is up to 0.1 eV per atom above the lowest.", "Beside the open 4f shell of trivalent Ce, Eu or Yb, the gap in r²SCAN+rVV10 usually opens at the 4f levels, and was 4 to 8 times too narrow in our tests on five oxides.", "r²SCAN+rVV10 can choose the wrong magnetic order, or give one to a crystal that really has none."], "caution": "Some of these results are doubtful; see the notes after them.", "structure": {"cell": {"a": 4.331, "c": 9.897}, "sites": [["Ce", "1a", 0, 0, 0], ["Pr", "1b", "1/3", "2/3", 0.3403], ["Ge", "1c", "2/3", "1/3", 0.1694], ["Br", "1a", 0, 0, 0.52], ["Br", "1b", "1/3", "2/3", 0.8229]], "relaxed_in": "r²SCAN+rVV10", "starting_structure": "a calculated one from the Open Quantum Materials Database"}, "values": {"electron_mass_mₑ": null, "hole_mass_mₑ": null}, "ground_state": {"method": "r²SCAN+rVV10", "program": "our DFT code", "energy_above_hull_meV_per_atom": 0, "magnetic_order_without_the_4f_moments_of_Pr": "antiferromagnetic", "kind_of_order_is_decided_in_this_method": false}, "notes_on_the_results": {"notes": ["Electrons: 0.28 mₑ in the ab plane and 1.07 along c, with a harmonic mean of 0.38. Their density-of-states mass, with all bands and valleys, is 1.04 mₑ. At the edge's own wavevector, the next band of its spin lies 1.00 eV higher. Among the states within 0.1 eV of the edge, that vertical distance falls to about 0.01 eV.", "Holes: 34.6 mₑ in the ab plane and 620 along c, with a harmonic mean of 50. Their density-of-states mass, with all bands and valleys, is 19.8 mₑ. At the edge's own wavevector, the next band of its spin lies 0.99 eV lower. Among the states within 0.1 eV of the edge, that vertical distance falls to about 0.29 eV.", "The magnetic cell is twice as large as the crystal's primitive cell. That folds the bands, so the next band can be the same one, brought from another wavevector.", "With a gap under 0.1 eV the masses are unsure, since a slight error in the levels could close it, or change a light mass greatly.", "The remaining notes are on the crystal's structure and ground state.", "The magnetic order is undecided, since the lowest states are too close to rank with confidence.", "An earlier run with moments ended about 56 meV per atom below the ground state that is given, in a state of the electrons that the final runs didn't find again. So the crystal's energy is probably too high by about that, and the differences between its magnetic orders are in doubt."]}, "run_times": {"this_property": ["Our DFT code, r²SCAN+rVV10 single point with band energies, 7 runs (10 atoms, 135 k-points, spin-polarised): from 56 s (bands at 58 k-points) to 3.7 min (bands at 234 k-points) on 16 vCPUs, summing to 16 min.", "BoltzTraP2, band interpolation and Boltzmann transport (10 atoms, 12 bands, 593 irreducible k-points): 33 s on 4 vCPUs (Intel Xeon).", "Together these used 4.2 vCPU-hours."]}}